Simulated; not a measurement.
{"defect": "a vacancy of O", "passivant": "H and F", "place": "1.1 Å into the amorphous HfO₂ from interface 1, monolayer MoS₂ under amorphous HfO₂", "stack": "amorphous HfO₂ on monolayer MoS₂", "series": ["the passivants of one O vacancy (at O160, a vacancy of O) in a stack of amorphous HfO₂ on monolayer MoS₂, by the passivant"], "model": "The clean cell has 198 atoms and is 12.7 × 11.0 Å in the plane. It repeats 6 Å of monolayer MoS₂ and 13 Å of amorphous HfO₂, with no vacuum. The periodic stack alternates unstrained monolayer MoS₂ with amorphous HfO₂, whose outermost O atoms are 11 Å apart, across van der Waals gaps. One S atom has a weak bond of 2.9 Å to an exposed Hf. The oxide's faces have 2.9 hydroxyl groups per nm². The oxide was melted and quenched alone, between flat walls, on the learned potential NEP89, and then annealed on the learned potential PET-MAD, while a restraint kept the film from polarising along the normal. This one was chosen from 8 that r²SCAN+rVV10 relaxed, by their energies, gaps, built-in fields and odd coordinations. r²SCAN+rVV10 aged it by keeping whichever of 252 local disturbances lowered it without ordering the glass further, and relaxed its atoms and its period. It is one model of many possible local structures.", "method": "Plane-wave PAW DFT in our DFT code, with waves that fade out about a cutoff of 510 eV and end at 561, the one k-point (¼, ¼, ¼) and 0.01 eV of Gaussian smearing. The meta-GGA r²SCAN and the screened hybrid HSE06 each relaxed all the atoms, at a fixed lattice. In this stack r²SCAN has rVV10 and HSE06 has D3(BJ), and the others have no dispersion. In the model that corrects for periodic images, the sheet has its bulk crystal's permittivities over one layer's spacing, and a further 0.6 Å of vacuum, with smoothed edges, parts it from the insulator on each side. That width was fitted to the far atoms' potentials in 58 charged states of such stacks with glasses, and in five with h-BN. The learned potential PET-MAD, which knows no charge, relaxed 58 starts of the bare defect and 56 with the passivant, and proposed their forms. Rough neutral single points, and then the relaxed states' orbitals, suggested which charges could be stable with the Fermi level between about -0.8 and 3.7 eV on HSE06's scale below. No charge past ±4 was tried, nor past ±2 in a cell that differs from the clean one only by an O atom or an added H. r²SCAN relaxed the likeliest forms, and any that were built by rule, with the charge +2, +1 or 0 when bare and +2, +1, 0, −1 or −2 with the passivant. In each charge that the bare defect or the passivated one held, it also relaxed any new form among the lowest two that another learned potential found from those forms and 32 or more distortions. For the bare and the passivated defect that search had two rounds, whose starts and forms are counted together, repeats included. The second had more and other distortions, and handed up to twice as many forms to r²SCAN. In the end each charge's Gaussian was moved across the layers from the defect's centre, by its fitted dipole over that charge and by 4 Å at most. The dipole was fitted again there, and that correction is the one used unless it gave a lower energy. The forms were then ranked again. HSE06 relaxed the lowest of them, and further starts. Each charge's lowest state was then solved again with a free spin and a search for lower electronic states. A charge counts only if it stays at the defect, and its periodic images are removed by this study's own solution of Komsa and Pasquarello's model for layered dielectrics. The single points are only of the charges that HSE06 holds. So small a cell can't show a shallow level. A layer's band edges are calculated apart, in the same functional on a k-mesh, and lined up by the potential at its inner atoms. They are the bulk material's, and lack a thin layer's confinement, though a monolayer's are those of the lone sheet. A crystal's have r²SCAN's shift from spin–orbit coupling, which nothing else has, and a glass's lie in the tails of its bands. No energy has vibrations or temperature.", "known_errors": "Against 10 measured activation energies of H₂'s reaction with dangling bonds and of the H's loss, with zero-point terms, HSE06 was 0.35 eV off on average (16% of their size). That missed our marks, but beat predicting no change between like cases. The others' mean misses were: HISS 0.36 eV (17%), r²SCAN 0.39 eV (18%). At the Si and Ge of a channel, its barriers counted from H₂ in the gas were on average 0.33 eV too low (21%), and its energies to free an H atom 0.48 eV too high (18%). Some of the measured barriers count from H₂ dissolved in the oxide, which could move that first error by 0.1 eV (6%) either way. Those are all in Si, SiGe, SiC or SiO₂, and no other material's, passivant's or step's energy was checked. r²SCAN's anharmonic X–H stretches were on average 2.6% from 12 measured ones, some of them on free surfaces. That failed our check, as it did no better between like cases than predicting no change. Against 10 measured levels of dangling bonds at Si and SiC under SiO₂, HSE06 was 0.58 eV off on average (28% of the gap). That failed our check, as it did no better between like cases than predicting no change. On Si its +1/0 levels were on average 0.31 eV too low (28%), and its 0/−1 levels 0.13 eV too high (12%). On SiC those of a C adatom over a second-layer C, which may not be the measured centre, were 2.01 eV too high (62%). Against 46 measured levels of main-group defects in bulk crystals, placed in the middle of such stacks' channels, HSE06 gave a value for 43, and was 0.13 eV off on average (7% of the gap). That missed our marks, but beat predicting no change between like cases. Against 24 measured levels of transition metals placed likewise, HSE06 was 0.18 eV off on average (13% of the gap). That passed our check. Against 9 measured levels in insulators, which are less surely assigned, HSE06 gave a value for 7, and was 0.54 eV off on average (8% of the insulator's calculated gap), mostly too low. That missed our marks, but beat predicting no change between like cases. Against 36 measured valence offsets at insulators, HSE06 was 0.73 eV off on average (36% of their size), mostly too low. That missed our marks, but beat predicting no change between like cases. HSE06's isotropic hyperfine couplings were a median of 22% from 9 measured ones. That missed our marks, but beat predicting no change between like cases. A 4×4 k-mesh moved r²SCAN's formation energies of seven defects by up to 0.03 eV (about 1%) in a stack on Si that is 12 Å wide, and a Si vacancy's by 0.18 eV (about 5%) in one of 11 Å. The search for forms had one round unless the method says two, and it can miss a lower one, above all in a glass. After one round, a harder search put some charge over 0.1 eV lower in r²SCAN in 18 of 70 random defects, by 0.55 eV on average (19% of those formation energies) and up to 1.3. After two, a third round did so in 8 of 50 others, by 0.47 eV on average (23% of those formation energies) and up to 1.0. A state with fewer than two unpaired electrons had our DFT code's light search for lower electronic states, and its standard one lowered none of 180 such states. In 139 defects, VASP's r²SCAN levels on the same structures differed by 0.02 eV on average (0.8% of the first layer's HSE06 gap). In 73 cases drawn at random, a wider search from another seed found a passivated form over 0.1 eV lower in r²SCAN for 21, by up to 3.44 eV (74% of its binding energy). In 69 cases, VASP's r²SCAN binding energy on the same structures differed by 0.03 eV on average (0.5%).", "notes": ["Where a charge has rebonded, that goes into its binding and reaction energies too.", "At a level outside the gap of monolayer MoS₂, one of the two charges would in time give its carrier to those bands. It stays at the defect here, since this thin cell's gap is wider or its own atoms hold it.", "Bare: In HSE06's charge +2 every held start rebonded, so that the defect left the site at which it was made, or spread into the glass. A level to a charge that stayed includes that rearrangement, which needn't be undone when the carrier returns.", "Bare: In HSE06's charge 0 a neighbouring S has moved into the vacant site and left its own, which makes another defect. So a level between such a charge and another joins two different defects.", "Bare: In HSE06's charge 0 the whole sheet has slid along the film, as only so small a cell allows. That is in its energy.", "Bare: No vacancy was annealed. An ionic glass can close up around an ionised one, so charge +2 may reach lower forms, which would raise its levels. In two bulk cells of amorphous IGZO, anneals gained 0.5 to 0.9 eV, though much of that may have been the glass's own ageing.", "Bare: The defect may have further levels in its own layer's wider gap, since a charge whose orbital lies in the bands of monolayer MoS₂ can't be kept on it here.", "With the passivant: The defect may have further levels in its own layer's wider gap, since a charge whose orbital lies in the bands of monolayer MoS₂ can't be kept on it here.", "With the passivant: In charge +2 it lies 2.1 Å into the amorphous HfO₂ from interface 1, monolayer MoS₂ under amorphous HfO₂.", "With the passivant: HSE06's charge −1 has opposed spins, and is a broken-symmetry state.", "With the passivant: HSE06's charge −2 has opposed spins, and is a broken-symmetry state.", "Bare: In HSE06's charge 0 the atoms that have moved or rebonded reach nearly or right across the cell, so that form may need its own periodic images. "], "conventions": "Edges, levels and orbitals count from each functional's own valence edge of monolayer MoS₂, where that layer comes nearest to the bare defect. A built-in field makes that edge vary with depth, which moves any energy that changes the charge. A binding energy is what it takes to remove the passivant, and a reaction energy is negative where passivation gives energy off. An energy at an edge or at mid-gap has the Fermi level there in monolayer MoS₂, and each defect in its lowest held charge. Atoms keep their numbers in the clean stack, added ones follow those, and z runs across the layers. Each near atom is at its periodic image nearest the defect, so a bond may cross the cell's edge. An IAO charge is an atom's charge in our DFT code's intrinsic atomic orbitals.", "band_edges_eV": {"HSE06": {"monolayer MoS₂": {"valence": 0.0, "conduction": 2.12}, "amorphous HfO₂": {"valence": -0.83, "conduction": 4.73}}, "HISS": {"monolayer MoS₂": {"valence": 0.0, "conduction": 2.14}, "amorphous HfO₂": {"valence": -1.26, "conduction": 5.1}}, "TASK": {"monolayer MoS₂": {"valence": 0.0, "conduction": 1.76}, "amorphous HfO₂": {"valence": -0.36, "conduction": 4.95}}, "r²SCAN": {"monolayer MoS₂": {"valence": 0.0, "conduction": 1.73}, "amorphous HfO₂": {"valence": -0.42, "conduction": 3.99}}}, "binding_energy_eV": {"against a free H atom and a free F atom": {"with both in charge +2": {"HSE06": 7.86, "HISS": 7.8, "r²SCAN": 8.07}, "at the valence edge": {"HSE06": 7.86, "HISS": 7.8, "r²SCAN": 8.07}, "at mid-gap": {"HSE06": 7.86, "HISS": 7.8, "r²SCAN": 8.07}, "at the conduction edge": {"HSE06": 7.86, "HISS": 7.8, "r²SCAN": 8.07}}}, "reaction_energy_at_mid-gap_eV": {"exchanging atoms with H₂ molecules and F₂ molecules": {"HSE06": -4.82, "HISS": -4.89, "r²SCAN": -4.87}, "from HF": {"HSE06": -1.91, "HISS": -1.85, "r²SCAN": -2.06}}, "effect on the gap of monolayer MoS₂": {"bare, it has the charge +2 across the gap, as a fixed charge or an ionised donor; with the passivant, it has the charge +2 across the gap, as a fixed charge or an ionised donor": ["HSE06", "HISS", "TASK", "r²SCAN"]}, "lowest_held_charges_as_the_Fermi_level_rises_through_that_gap": {"bare": {"HSE06": ["+2"], "HISS": ["+2"], "TASK": ["+2"], "r²SCAN": ["+2"]}, "passivated": {"HSE06": ["+2"], "HISS": ["+2"], "TASK": ["+2"], "r²SCAN": ["+2"]}}, "charge_transition_levels_eV": {"bare": {"+2/0": {"HSE06": 3.25, "TASK": 2.92, "r²SCAN": 2.66}}, "passivated": {"+2/+1, which are never the lowest together in HSE06": {"HSE06": 3.87, "HISS": 3.78, "TASK": 4.07, "r²SCAN": 3.58}, "+2/−1": {"r²SCAN": 2.72}, "+1/−1, which are never the lowest together in HSE06": {"r²SCAN": 2.29}}}, "agreement_of_the_functionals": {"spread_of_the_binding_energy_at_mid-gap": "0.27 eV, or 3% of HSE06's binding energy", "all_give_the_reaction_with_the_elements_one_sign": true}, "bare_at_mid-gap_in_HSE06": [{"charge": "+2", "net_spin_moment_mu_B": 0, "atoms": [{"atom": "Hf69", "bonds_angstrom": {"O129": 1.959, "O190": 2.096, "O95": 2.114, "O124": 2.138, "O178": 2.187, "O166": 2.296}, "iao_charge": 1.61, "iao_charge_in_the_clean_stack": 1.56}, {"atom": "Hf75", "bonds_angstrom": {"O128": 1.949, "O166": 2.024, "O143": 2.033, "O95": 2.09, "O139": 2.105, "O132": 2.694}, "iao_charge": 1.52, "iao_charge_in_the_clean_stack": 1.46}, {"atom": "Hf52", "bonds_angstrom": {"O186": 2.05, "O174": 2.057, "O108": 2.079, "O168": 2.123, "O143": 2.133, "O159": 2.182}, "iao_charge": 1.58, "iao_charge_in_the_clean_stack": 1.61}, {"atom": "O95", "bonds_angstrom": {"Hf75": 2.09, "Hf69": 2.114, "Hf77": 2.18}, "bond_angles_degrees": [102.2, 107.4, 144.3], "iao_charge": -0.8, "iao_charge_in_the_clean_stack": -0.81}, {"atom": "Hf74", "bonds_angstrom": {"O99": 1.935, "O139": 1.972, "O144": 2.049, "O162": 2.068, "O98": 2.107}, "iao_charge": 1.55, "iao_charge_in_the_clean_stack": 1.54}, {"atom": "O143", "bonds_angstrom": {"Hf75": 2.033, "Hf67": 2.112, "Hf52": 2.133}, "bond_angles_degrees": [101.4, 121.4, 137.1], "iao_charge": -0.79, "iao_charge_in_the_clean_stack": -0.79}], "distances_across_the_defect_angstrom": {"Hf69–Hf75": 3.39}, "new_bonds_angstrom": {"Hf52–O143": 2.13, "Hf69–O95": 2.11, "Hf75–O132": 2.69}, "broken_bonds_angstrom": {"Hf52–O95": 3.86, "Hf74–O143": 3.5}, "largest_move_of_a_host_atom_angstrom": {"within 5 Å": 1.63, "beyond": 0.58}, "included_correction_for_periodic_images_eV": 0.24}], "passivated_in_HSE06": [{"charge": "+2", "net_spin_moment_mu_B": 0, "atoms": [{"atom": "H199", "bonds_angstrom": {"O95": 0.985}, "iao_charge": 0.37}, {"atom": "F200", "bonds_angstrom": {"Hf69": 2.102, "Hf77": 2.258}, "bond_angles_degrees": [122.2], "iao_charge": -0.53}, {"atom": "Hf69", "bonds_angstrom": {"O129": 1.972, "O190": 1.982, "F200": 2.102, "O124": 2.203, "O166": 2.242, "O178": 2.341, "O95": 2.67}, "iao_charge": 1.65, "iao_charge_in_the_clean_stack": 1.56}, {"atom": "Hf75", "bonds_angstrom": {"O128": 1.95, "O166": 2.019, "O139": 2.093, "O143": 2.103, "O132": 2.107, "O99": 2.279}, "iao_charge": 1.53, "iao_charge_in_the_clean_stack": 1.46}, {"atom": "Hf50", "bonds_angstrom": {"O118": 2.04, "O106": 2.047, "O152": 2.048, "O179": 2.07, "O107": 2.116, "O134": 2.192, "O115": 2.769}, "iao_charge": 1.5, "iao_charge_in_the_clean_stack": 1.5}, {"atom": "O151", "bonds_angstrom": {"Hf85": 1.988, "Hf71": 2.057, "Hf65": 2.203}, "bond_angles_degrees": [99.6, 116.6, 143.3], "iao_charge": -0.72, "iao_charge_in_the_clean_stack": -0.74}, {"atom": "Hf63", "bonds_angstrom": {"O138": 1.958, "O178": 2.015, "O141": 2.016, "O98": 2.102, "O116": 2.133}, "iao_charge": 1.58, "iao_charge_in_the_clean_stack": 1.53}, {"atom": "O190", "bonds_angstrom": {"Hf89": 1.956, "Hf69": 1.982}, "bond_angles_degrees": [135.6], "iao_charge": -0.75, "iao_charge_in_the_clean_stack": -0.79}], "distances_across_the_defect_angstrom": {"Hf69–Hf75": 3.81}, "new_bonds_angstrom": {"Hf52–O143": 2.07, "Hf58–O159": 2.34, "Hf69–O95": 2.67, "Hf69–F200": 2.1, "Hf75–O99": 2.28, "Hf75–O132": 2.11, "Hf77–F200": 2.26, "Hf93–O130": 2.32, "O95–H199": 0.98}, "broken_bonds_angstrom": {"Hf50–O151": 3.03, "Hf63–O190": 3.23, "Hf73–O141": 3.08, "Hf74–O143": 3.29, "Hf75–O95": 3.52}, "largest_move_of_a_host_atom_angstrom": {"within 5 Å": 1.17, "beyond": 0.46}, "included_correction_for_periodic_images_eV": 0.23, "near_atoms_angstrom": {"F200": [0.75, 0.69, 0.66], "Hf69": [0.96, -1.15, 1.66], "S2": [-0.67, -0.4, -2.1], "O190": [-0.35, -2.45, 0.93], "O166": [-0.94, -0.42, 2.6], "O128": [-2.93, 0.57, 0.58], "Hf75": [-1.95, 1.26, 2.13], "O139": [-0.72, 2.77, 1.36], "S10": [0.92, 2.37, -2.1], "S7": [2.51, -0.39, -2.11], "Hf77": [1.43, 2.64, 1.57], "O124": [3.1, -0.71, 1.37], "O95": [1.41, 1.02, 3.15], "S4": [-2.26, 2.38, -2.11], "O127": [-3.19, -2.3, 0.44], "Mo9": [-0.67, 1.44, -3.63], "Mo6": [0.92, -1.3, -3.64], "O178": [2.14, -3.15, 1.35], "O129": [1.07, -1.74, 3.54], "Hf89": [-1.97, -3.31, 1.59], "H199": [2.33, 0.8], "S15": [-2.24, -3.16, -2.17], "S30": [-3.87, -0.4, -2.15], "Mo1": [-2.24, -1.31, -3.65], "O143": [-1.1, 2.04, 3.89], "O138": [1.46, 4.47, 0.84], "O99": [-3.38, 3.0, 1.78], "O132": [-3.47, 1.21, 3.58], "Hf63": [1.43, -4.93, 1.98], "O98": [-0.66, -5.05, 2.17], "O116": [1.1, -4.67, 4.07], "O141": [3.22, -5.32, 2.83], "O118": [3.24, -4.33, 5.67], "O107": [1.79, 4.74, 6.61], "Hf65": [-0.19, 4.31, 7.37], "Hf71": [2.64, 2.74, 7.76], "O106": [1.57, -3.73, 8.12], "O179": [4.06, 4.19, 7.52], "Hf50": [3.13, -4.96, 7.61], "O151": [1.37, 3.92, 8.88], "Hf85": [1.82, 4.13, -8.8], "O115": [3.72, 8.83], "O134": [5.27, -4.49, 7.67], "O152": [3.27, -4.99, 9.65]}}, {"charge": "+1", "net_spin_moment_mu_B": 1, "atoms": [{"atom": "H199", "bonds_angstrom": {"S2": 1.351}, "iao_charge": 0.17}, {"atom": "F200", "bonds_angstrom": {"Hf69": 2.082, "Hf75": 2.22}, "bond_angles_degrees": [98.2], "iao_charge": -0.51}, {"atom": "Hf69", "bonds_angstrom": {"O129": 1.966, "F200": 2.082, "O190": 2.1, "O178": 2.102, "O124": 2.107, "O166": 2.251}, "iao_charge": 1.61, "iao_charge_in_the_clean_stack": 1.56}, {"atom": "Hf75", "bonds_angstrom": {"O128": 1.964, "O143": 1.982, "O166": 1.985, "O139": 2.084, "O95": 2.206, "F200": 2.22}, "iao_charge": 1.5, "iao_charge_in_the_clean_stack": 1.46}, {"atom": "Mo1", "bonds_angstrom": {"S15": 2.354, "S2": 2.365, "S16": 2.366, "S31": 2.391, "S30": 2.428, "S3": 2.435}, "iao_charge": 0.39, "iao_charge_in_the_clean_stack": 0.41}, {"atom": "Mo9", "bonds_angstrom": {"S11": 2.368, "S10": 2.379, "S2": 2.385, "S4": 2.39, "S5": 2.393, "S3": 2.438}, "iao_charge": 0.39, "iao_charge_in_the_clean_stack": 0.41}], "distances_across_the_defect_angstrom": {"Hf69–Hf75": 3.25}, "new_bonds_angstrom": {"S2–H199": 1.35, "Hf69–F200": 2.08, "Hf75–F200": 2.22}, "largest_move_of_a_host_atom_angstrom": {"within 5 Å": 0.28, "beyond": 0.19}, "hirshfeld_spins": {"Mo1": 0.52, "Mo9": 0.41, "Mo41": -0.15}, "hyperfine_couplings_MHz": [{"atom": "Mo1", "isotope": "Mo-95", "isotropic": 38.4, "principal_values": [2.7, 43.8, 68.7]}, {"atom": "Mo9", "isotope": "Mo-95", "isotropic": 22.3, "principal_values": [-3.1, 23.2, 46.9]}, {"atom": "Mo41", "isotope": "Mo-95", "isotropic": -14.6, "principal_values": [-26.1, -13.2, -4.5]}, {"atom": "Mo12", "isotope": "Mo-95", "isotropic": 8.4, "principal_values": [5.8, 7.0, 12.4]}], "localised_orbitals": [{"eV": 1.38, "spin": "up", "filling": 1.0, "share_on_the_near_atoms": 0.62, "largest_shares": {"Mo1": 0.27, "Mo9": 0.22, "Mo41": 0.04}}], "included_correction_for_periodic_images_eV": 0.08}, {"charge": "−1", "net_spin_moment_mu_B": 1, "atoms": [{"atom": "H199", "bonds_angstrom": {"S2": 1.344}, "iao_charge": 0.13}, {"atom": "F200", "bonds_angstrom": {"Hf69": 2.075, "Hf75": 2.201}, "bond_angles_degrees": [99.3], "iao_charge": -0.5}, {"atom": "Hf69", "bonds_angstrom": {"O129": 1.973, "F200": 2.075, "O178": 2.094, "O190": 2.099, "O124": 2.104, "O166": 2.249}, "iao_charge": 1.61, "iao_charge_in_the_clean_stack": 1.56}, {"atom": "Hf75", "bonds_angstrom": {"O128": 1.944, "O166": 1.985, "O143": 1.988, "O139": 2.081, "F200": 2.201, "O95": 2.226}, "iao_charge": 1.5, "iao_charge_in_the_clean_stack": 1.46}, {"atom": "Mo6", "bonds_angstrom": {"S8": 2.356, "S7": 2.365, "S2": 2.391, "S27": 2.406, "S28": 2.408, "S3": 2.427}, "iao_charge": 0.4, "iao_charge_in_the_clean_stack": 0.41}, {"atom": "Mo1", "bonds_angstrom": {"S15": 2.338, "S16": 2.34, "S2": 2.397, "S31": 2.399, "S30": 2.469, "S3": 2.501, "Mo48": 2.874}, "iao_charge": 0.35, "iao_charge_in_the_clean_stack": 0.41}, {"atom": "Mo29", "bonds_angstrom": {"S19": 2.375, "S18": 2.377, "S31": 2.384, "S30": 2.396, "S46": 2.404, "S47": 2.411}, "iao_charge": 0.38, "iao_charge_in_the_clean_stack": 0.4}, {"atom": "Mo9", "bonds_angstrom": {"S11": 2.367, "S5": 2.38, "S4": 2.383, "S10": 2.383, "S2": 2.388, "S3": 2.449}, "iao_charge": 0.37, "iao_charge_in_the_clean_stack": 0.41}], "distances_across_the_defect_angstrom": {"Hf69–Hf75": 3.26}, "new_bonds_angstrom": {"S2–H199": 1.34, "Hf69–F200": 2.07, "Hf75–F200": 2.2}, "largest_move_of_a_host_atom_angstrom": {"within 5 Å": 0.29, "beyond": 0.44}, "hirshfeld_spins": {"Mo6": 0.6, "Mo1": 0.55, "Mo29": -0.29, "Mo9": -0.28}, "hyperfine_couplings_MHz": [{"atom": "Mo6", "isotope": "Mo-95", "isotropic": 50.0, "principal_values": [10.3, 54.6, 84.9]}, {"atom": "Mo1", "isotope": "Mo-95", "isotropic": 24.9, "principal_values": [3.7, 29.9, 41.2]}, {"atom": "Mo29", "isotope": "Mo-95", "isotropic": -21.2, "principal_values": [-40.1, -16.6, -6.8]}, {"atom": "Mo9", "isotope": "Mo-95", "isotropic": -20.3, "principal_values": [-39.4, -20.2, -1.3]}], "localised_orbitals": [{"eV": 2.38, "spin": "up", "filling": 1.0, "share_on_the_near_atoms": 0.52, "largest_shares": {"Mo1": 0.31, "Mo41": 0.12, "Mo9": 0.07}}, {"spin": "up", "filling": 1.0, "share_on_the_near_atoms": 0.55, "largest_shares": {"Mo6": 0.26, "Mo1": 0.15, "Mo26": 0.11, "S28": 0.04}}, {"eV": 2.61, "spin": "down", "filling": 1.0, "share_on_the_near_atoms": 0.38, "largest_shares": {"Mo1": 0.16, "Mo29": 0.16, "Mo9": 0.13, "Mo48": 0.07}}], "included_correction_for_periodic_images_eV": 0.23}, {"charge": "−2", "net_spin_moment_mu_B": 0, "atoms": [{"atom": "H199", "bonds_angstrom": {"S2": 1.346}, "iao_charge": 0.11}, {"atom": "F200", "bonds_angstrom": {"Hf69": 2.071, "Hf75": 2.189}, "bond_angles_degrees": [99.8], "iao_charge": -0.5}, {"atom": "Hf69", "bonds_angstrom": {"O129": 1.978, "F200": 2.071, "O178": 2.091, "O190": 2.097, "O124": 2.102, "O166": 2.25}, "iao_charge": 1.61, "iao_charge_in_the_clean_stack": 1.56}, {"atom": "Hf75", "bonds_angstrom": {"O128": 1.937, "O166": 1.985, "O143": 1.991, "O139": 2.079, "F200": 2.189, "O95": 2.233}, "iao_charge": 1.49, "iao_charge_in_the_clean_stack": 1.46}, {"atom": "Mo1", "bonds_angstrom": {"S16": 2.333, "S15": 2.339, "S31": 2.388, "S2": 2.399, "S30": 2.474, "S3": 2.517, "Mo48": 2.828, "Mo29": 2.961}, "iao_charge": 0.33, "iao_charge_in_the_clean_stack": 0.41}], "distances_across_the_defect_angstrom": {"Hf69–Hf75": 3.26}, "new_bonds_angstrom": {"S2–H199": 1.35, "Hf69–F200": 2.07, "Hf75–F200": 2.19}, "largest_move_of_a_host_atom_angstrom": {"within 5 Å": 0.35, "beyond": 0.68}, "hirshfeld_spins": {"Mo1": 0.27, "Mo9": -0.21, "Mo41": 0.18, "Mo29": -0.16}, "localised_orbitals": [{"eV": 2.69, "spin": "up", "filling": 1.0, "share_on_the_near_atoms": 0.5, "largest_shares": {"Mo1": 0.27, "Mo41": 0.1, "Mo9": 0.07, "Mo29": 0.05}}, {"eV": 2.79, "spin": "down", "filling": 1.0, "share_on_the_near_atoms": 0.43, "largest_shares": {"Mo1": 0.17, "Mo29": 0.11, "Mo9": 0.09, "Mo48": 0.09}}, {"eV": 2.95, "spin": "up", "filling": 1.0, "share_on_the_near_atoms": 0.55, "largest_shares": {"Mo6": 0.29, "Mo1": 0.11, "Mo26": 0.08}}, {"eV": 2.97, "spin": "down", "filling": 1.0, "share_on_the_near_atoms": 0.54, "largest_shares": {"Mo6": 0.27, "Mo1": 0.11, "Mo26": 0.1, "Mo9": 0.06}}], "included_correction_for_periodic_images_eV": 0.56}], "hydrogen's_vibrations_in_r²SCAN": {"charge": "+2", "stretches_with_only_that_bond's_atoms_moving_per_cm": [{"bond": "O95–H199", "length_angstrom": 0.991, "with_H": {"harmonic": 3208, "anharmonic_fundamental": 2855}, "with_D": {"harmonic": 2335, "anharmonic_fundamental": 2152}}]}, "higher_forms_with_the_passivant": {"charge +2": {"HSE06": [{"eV_higher": 0.06, "net_spin_moment_mu_B": 0, "new_bonds_angstrom": {"Hf52–O143": 2.11, "Hf69–F200": 2.08, "Hf75–O99": 2.36, "Hf75–O132": 2.14, "O95–H199": 0.98}, "broken_bonds_angstrom": {"Hf74–O143": 3.29, "Hf75–O95": 3.44}}], "r²SCAN": [{"eV_higher": 0.12, "net_spin_moment_mu_B": 0, "new_bonds_angstrom": {"Hf69–F200": 2.07, "Hf75–F200": 2.18, "O127–H199": 0.97}}, {"eV_higher": 0.29, "net_spin_moment_mu_B": 0, "new_bonds_angstrom": {"Hf53–H199": 2.43, "Hf69–F200": 2.06, "Hf75–F200": 2.17, "O124–H199": 0.98}}, {"eV_higher": 0.36, "net_spin_moment_mu_B": 0, "new_bonds_angstrom": {"Hf69–F200": 2.07, "Hf75–F200": 2.22, "O128–H199": 0.98}}, {"eV_higher": 0.45, "net_spin_moment_mu_B": 0, "new_bonds_angstrom": {"Hf69–F200": 2.07, "Hf75–F200": 2.16, "O110–H199": 0.98}}, {"eV_higher": 0.66, "net_spin_moment_mu_B": 0, "new_bonds_angstrom": {"Hf69–F200": 2.06, "Hf75–F200": 2.19, "O166–H199": 1.03}}]}}, "charges_tried_and_not_held_with_the_passivant": {"HSE06": {"0": "the charge or a change of bonds went elsewhere in the stack"}}, "run_times": ["r²SCAN relaxation in our DFT code, 9 runs (197 to 198 atoms): 98 to 1,259 s each on 16 vCPUs (AMD EPYC).", "search of the defect's forms with the learned potential PET-MAD, 4 runs (197 to 199 atoms): 145 to 400 s each on 16 vCPUs (AMD EPYC, Intel Xeon).", "r²SCAN single point with a search for lower states in our DFT code, 3 runs (197 to 198 atoms): 433 to 791 s each on 16 vCPUs (AMD EPYC).", "r²SCAN rough single points on the proposed forms in our DFT code, 8 runs (197 to 199 atoms): 27 to 200 s each on 16 vCPUs (AMD EPYC, AMD EPYC 9755, Intel Xeon 6975P-C).", "relaxations with a learned potential, and not DFT, 13 runs (197 to 199 atoms): 6 to 24 s each on one shared H100.", "HSE06 relaxation in our DFT code, 3 runs (197 to 198 atoms): 648 to 1,889 s each on 16 vCPUs (AMD EPYC).", "HSE06 single point with a search for lower states in our DFT code, 3 runs (197 to 198 atoms): 58 to 70 s each on one H200.", "HSE06 relaxation in our DFT code, 2 runs (197 atoms): 26 to 103 s each on one H200.", "r²SCAN relaxation in our DFT code, 33 runs (198 to 199 atoms): 14 to 49 s each on one H100.", "r²SCAN single point with a search for lower states in our DFT code, 6 runs (199 atoms): 23 to 32 s each on one H100.", "HSE06 relaxation in our DFT code, 8 runs (199 atoms): 21 to 62 s each on one H100.", "HSE06 single point with a search for lower states in our DFT code, 4 runs (199 atoms): 68 to 291 s each on one H100.", "HISS single point with a search for lower states in our DFT code, 2 runs (197 atoms): 81 to 287 s each on one H200.", "HISS single point with a search for lower states in our DFT code, 5 runs (198 to 199 atoms): 92 to 398 s each on one H100.", "TASK single point with a search for lower states in our DFT code, 3 runs (197 to 198 atoms): 451 to 1,059 s each on 16 vCPUs (AMD EPYC).", "TASK single point with a search for lower states in our DFT code, 4 runs (199 atoms): 30 to 58 s each on one H100.", "r²SCAN displacements of hydrogen in our DFT code (199 atoms): 678 s on 16 vCPUs (AMD EPYC 9755)."]}